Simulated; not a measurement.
{"step": "MoF6* + B* → MoF5* + BF*", "face": "Mo(321)", "about": "Part of a network of reactions for the thermal atomic layer deposition of Mo on itself. The slab was cut from the crystal at rev-vdW-DF2's lattice (a = 3.149 Å), and is 8.2 Å thick, with its lowest 45% of atoms held. It has narrow (110) terraces, between close-packed steps. In rev-vdW-DF2's tests of this slab with Cl, CO and an adatom, a finer k-mesh than the energies' moved an energy of adsorption by up to 0.02 eV (0.9%), a wider cell (where the site was the same) by 0.010 eV (0.5%), and more held layers by 0.007 eV (0.4%), where the percentages are of those energies' mean size.", "method": "Plane-wave PAW DFT in our DFT code. rev-vdW-DF2 made the structures and vibrations, from starts that learned potentials proposed, and r²SCAN+rVV10, optB88-vdW and RPBE are single points on those structures. optB88-vdW is close kin to rev-vdW-DF2, so their agreement shows little, and RPBE has no dispersion, so it binds large fragments too weakly. A star marks what is adsorbed. Each fragment is alone in its cell on a clean face, where a film that grows is crowded and rough. Energies are electronic, with no zero-point energy unless they say so. The slab is Mo66, with its lowest 30 atoms held, in a cell of 1.11 nm² by 25 Å, with a dipole correction. Its k-mesh is 2×2 shifted for structures and 3×3 for energies, which are extrapolated from a Gaussian smearing of 0.2 eV. Each energy had a search for lower electronic states. rev-vdW-DF2's also tested for a magnet, and the other methods have spin only where it found one. Wavenumbers are with the slab held still, so by the reduced mass the stretch of a bond to one of its atoms is too low, by up to about half where that atom is much the lighter. Reactants and products are each at their lowest found, and apart, from runs that aren't among those timed here. For a metal complex that any cycle doses, a whole silane, H2, O2, O3 and N2O, that is only among the forms in which it lands from the gas. Atoms count as bonded within 1.22 times the sum of their covalent radii plus 0.1 Å, and hollows of different stacking aren't told apart.", "search": "The learned potential PET-MAD began 36 scans and 80 guesses with the bonds half made, and refined the lowest, which it also tried at 24 other places. Another learned potential climbed from 32 copies of the lowest tops. DFT tried 2 of the lowest paths, and a lower one may exist. Moves between sites and conformers are taken to be faster than the step. One calculator jumped between all these structures, which is the likely cause of any warning on its trajectory's energy.", "known_errors": ["Against 15 barriers of small molecules on Ru, Rh, Ir and NiAl, derived from measurements (three are those of functionals that match molecular beams, one of them RPBE), the mean absolute error was 0.41 eV (46% of the mean size) in rev-vdW-DF2, 0.50 (55%) in r²SCAN+rVV10, 0.35 (39%) in optB88-vdW and 0.16 (18%) in RPBE. On average rev-vdW-DF2 put the 7 from the gas 0.56 eV (77%) too low, the 5 splittings on the surface 0.29 eV (31%) too low and the 3 recombinations 0.28 eV (22%) too high. In rev-vdW-DF2, 29 differences between them of over 0.2 eV (0.87 on average) were 58% off, and 86% had the right sign. So rev-vdW-DF2 missed our pass mark (0.2 eV and 25%, with differences under 50% off and 85% right in sign). RPBE met it. Trends between faces are barely tested. No measured case had a halogen, a precursor or a large ligand, or was on Mo or a silicide.", "In all 26 whole reactions that were checked against tabulated enthalpies (of metal halides, carbonyls and RuO₄), all four methods put the way from the gaseous precursor to the film too far uphill, by a mean 1.6 to 1.9 eV a molecule (47% to 57% of the mean size). Their spread doesn't show this error, and how it's shared among the steps is unknown.", "A random 162 steps were searched again on PET-MAD alone, about three times as hard and from another seed. In rev-vdW-DF2 its top was over 0.1 eV lower (about 14% of a typical barrier) in 24, and that much higher in 11. Only 10 of the lower ones were converged saddles that lead to the products, and those were at most 0.5 eV lower.", "As a test of the program alone, VASP made r²SCAN+rVV10 single points on the same structures for 1099 steps of smaller fragments without spin. Its barriers differed from our DFT code's by a mean 0.004 eV (0.6% of their mean size), and by at most 0.03."], "outcome": "On the lowest proposed path DFT couldn't converge this step's saddle, so the barrier is only an estimate, which may be too high or too low. The top is no stationary point: DFT relaxed it with its reacting coordinates held where PET-MAD's path was highest, and with springs on any other bond within the adsorbate that was about to part. Its distances from the slab were held too, as a first relaxation slid away from that point or was otherwise unsound. ", "in_rev-vdW-DF2": {"apart": {"B*": "B to 4 Mo", "MoF5*": "Mo to 6 Mo; F to 1 Mo (×4)", "BF*": "B to 4 Mo"}, "at_the_top": {"bonds_to_the_slab_Å": {"Mo1–Mo(s)": [2.77, 2.8, 2.83], "F2–Mo(s)": [2.16, 2.39], "F4–Mo(s)": [2.14, 2.16], "F5–Mo(s)": [2.23], "F7–Mo(s)": [2.17], "B8–Mo(s)": [2.14, 2.21, 2.31, 2.43]}, "own_bonds_Å": {"Mo1–F2": 2.22, "Mo1–F3": 1.88, "Mo1–F4": 2.25, "Mo1–F5": 2.03, "Mo1–F6": 1.88, "Mo1–F7": 2.24}, "bader_charge_e": -2.47, "bader_charges_e": {"Mo1": 1.84, "F2": -0.7, "F3": -0.57, "F4": -0.68, "F5": -0.66, "F6": -0.58, "F7": -0.7, "B8": -0.41}, "work_function_eV": {"clean": 4.45, "with_it": 5.57}, "d_band_centre_of_the_bonded_atoms_when_clean_eV": -0.19, "largest_move_of_a_slab_atom_Å": 0.23, "structure_Å": "Mo1 0.00 0.00 1.96; F2 1.32 -1.71 1.44; F3 1.30 0.03 3.32; F4 1.49 1.63 1.48; F5 -0.85 1.82 2.25; F6 -0.89 -1.41 2.83; F7 -2.11 -0.14 1.22; B8 -3.00 -1.53 0.21; Mo(s) -1.04 -0.37 -0.65; Mo(s) -0.14 2.14 0.16; Mo(s) 2.01 0.11 0.06; Mo(s) 1.06 -2.25 -0.63; Mo(s) -1.90 -2.76 -1.42; Mo(s) -3.99 -0.85 -1.57; Mo(s) -3.91 -3.54 0.03"}}, "notes": ["MoF6* has no energy, as it relaxed to MoF4* + 2 F*."], "run_times": ["a search for a fragment's poses with the learned potential PET-MAD (73 atoms): 2,243 s on 16 vCPUs (Intel Xeon).", "a search for a step's saddles with the learned potential PET-MAD (74 atoms): 2,127 s on 16 vCPUs (Intel Xeon).", "rev-vdW-DF2 search for a saddle and its ends in our DFT code, with the learned potential PET-MAD choosing the steps, 2 runs (74 atoms): 1,423 to 2,460 s each on 16 vCPUs (AMD EPYC, Intel Xeon).", "rev-vdW-DF2 relaxation of a slab in our DFT code (66 atoms): 29 s on 16 vCPUs (AMD EPYC).", "rev-vdW-DF2 single point on a slab in our DFT code, with a search for lower electronic states, 3 runs (66 to 74 atoms): 16 to 1,263 s each on 16 vCPUs (AMD EPYC, Intel Xeon).", "r²SCAN+rVV10 single point on a slab in our DFT code, with a search for lower electronic states, 2 runs (66 to 74 atoms): 117 to 282 s each on 16 vCPUs (AMD EPYC, Intel Xeon).", "optB88-vdW single point on a slab in our DFT code, with a search for lower electronic states, 2 runs (66 to 74 atoms): 36 to 86 s each on 16 vCPUs (AMD EPYC, Intel Xeon).", "RPBE single point on a slab in our DFT code, with a search for lower electronic states, 2 runs (66 to 74 atoms): 34 to 247 s each on 16 vCPUs (AMD EPYC, Intel Xeon).", "searches for saddles and their ends with a learned potential, and not DFT (74 atoms): 31 s on one shared H100.", "rev-vdW-DF2 relaxation of a held top in our DFT code, with the learned potential PET-MAD choosing the steps (74 atoms): 86 s on 16 vCPUs (AMD EPYC).", "rev-vdW-DF2 force constants of an adsorbate by finite differences in our DFT code, 2 runs (74 atoms): 468 to 962 s each on 16 vCPUs (AMD EPYC, Intel Xeon)."]}